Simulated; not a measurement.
{"formula": "RuRhZnSn", "space_group": "F-43m", "property": "relaxed structure and formation energy", "method": {"name": "r²SCAN", "program": "dft", "known_error": "On alloys and other crystals with few anions or none in our tests, it missed measured formation enthalpies by 0.05 eV per atom and volumes by 1.5% on average. Its competing phases and elements may have used any of our builds. Put on one zero, their energies agreed within 0.13 meV per atom in nine of ten, but about one magnetic run in fifty ended in another state."}, "notes": ["A learned potential took the relaxation's first steps, and DFT finished it. No distortion of lower symmetry was looked for, except any that an order of spins or orbitals brings, so the crystal may be unstable against one.", "The values with spin–orbit coupling rest on a further run, with no atom moved. All the others leave it out.", "The hull is built from a list of measured and predicted phases of these elements, in the same method. Most of those were relaxed by a learned potential and then loosely by DFT, which in a few left the potential's cell as it was.", "In our tests the cohesive energies of 22 transition metals missed by 0.4 eV per atom on average, and a compound carries its elements' errors in proportion.", "The states at the Fermi level are averaged over about 0.1 eV.", "Our list of phases has no other structure of this formula, so none was compared.", "r²SCAN puts grey tin, the reference for Sn, about 0.1 eV per atom too far below white tin, the metal (against the real difference in Mehl et al., arXiv:2010.07168). So a metal's formation energy can be about 0.1 eV too high for each Sn atom, as our fit to measured intermetallics also finds, with a wide scatter. That changes its energy above the hull only where elemental Sn is a competing phase."], "values": {"formation_energy_eV_per_atom": -0.334, "energy_above_hull_meV_per_atom": 2, "cohesive_energy_eV_per_atom": 4.45, "band_gap_eV": 0.0, "states_at_fermi_level_per_eV_per_atom": 0.28, "unenhanced_sommerfeld_coefficient_mJ_per_K2_per_mol_of_atoms": 0.66, "density_g_per_cm3": 10.84, "volume_Å3_per_atom": 14.86, "magnetic_order": "none", "formation_energy_with_spin_orbit_eV_per_atom": -0.33, "band_gap_with_spin_orbit_eV": 0.0, "states_at_fermi_level_with_spin_orbit_per_eV_per_atom": 0.28, "dimensions_of_bonding": 3, "is_polar": false, "nearest_neighbours_Å": {"Rh–Sn": 2.68, "Rh–Zn": 2.68, "Ru–Zn": 2.68}, "neighbours": {"Ru": "4 Zn at 2.68 Å, 4 Sn at 2.68 Å and 6 Rh at 3.10 Å", "Rh": "4 Zn at 2.68 Å, 4 Sn at 2.68 Å and 6 Ru at 3.10 Å", "Zn": "4 Ru at 2.68 Å, 4 Rh at 2.68 Å and 6 Sn at 3.10 Å", "Sn": "4 Rh at 2.68 Å, 4 Ru at 2.68 Å and 6 Zn at 3.10 Å"}, "lowest_mixture_of_other_formulas": [{"formula": "Rh3Zn2Sn", "space_group": "P-3m1", "share_of_atoms": 0.5, "formation_energy_eV_per_atom": -0.543, "structure_is_by_analogy": true}, {"formula": "Ru2Zn3Sn2", "space_group": "Pnma", "share_of_atoms": 0.194, "formation_energy_eV_per_atom": -0.186, "structure_is_from": "the Materials Project"}, {"formula": "Ru2Sn3", "space_group": "P-4c2", "share_of_atoms": 0.185, "formation_energy_eV_per_atom": -0.151, "structure_is_from": "the Materials Project"}, {"formula": "Ru", "share_of_atoms": 0.12}], "energy_above_that_mixture_meV_per_atom": 2}, "structure": {"cell": {"a": 6.195}, "sites": [["Ru", "4a", 0, 0, 0], ["Rh", "4b", 0.5, 0.5, 0.5], ["Zn", "4c", 0.25, 0.25, 0.25], ["Sn", "4d", 0.75, 0.75, 0.75]], "relaxed_in": "r²SCAN", "before_relaxation": {"source": "a calculated one from the Alexandria database", "space_group": "F-43m", "cell": {"a": 6.26}, "sites": [["Ru", "4a", 0, 0, 0], ["Rh", "4b", 0.5, 0.5, 0.5], ["Zn", "4c", 0.25, 0.25, 0.25], ["Sn", "4d", 0.75, 0.75, 0.75]]}}, "notes_on_the_results": {"notes": ["The formation energy is relative to hcp Ru, fcc Rh, hcp Zn and grey Sn.", "The relaxed crystal is itself among the listed phases, one from Alexandria.", "No lower state came from starting with parallel spins."]}, "run_times": {"relaxation_and_ground_state": ["The learned potential PET-MAD, first guess at the structure, which DFT may not use (4 atoms): 9 s on 4 vCPUs (AMD EPYC).", "r²SCAN single point, 4 runs (4 atoms): from 7 s (8×8×8 k-mesh, light settings) to 9 s (8×8×8 k-mesh, spin-polarised, light settings) on 4 vCPUs (Intel Xeon), summing to 34 s.", "r²SCAN relaxation, 2 runs (4 atoms, 4 steps): 12 s (9×9×9 k-mesh) and 26 s (15×15×15 k-mesh) on 4 vCPUs (Intel Xeon).", "r²SCAN single point with band energies (4 atoms, 9×9×9 k-mesh, bands at 132 k-points): 21 s on 4 vCPUs (Intel Xeon).", "r²SCAN single point with density of states (4 atoms, 13×13×13 k-mesh): 15 s on 4 vCPUs (Intel Xeon).", "r²SCAN+SOC single point with density of states (4 atoms, 13×13×13 k-mesh): 6 s on 16 vCPUs (AMD EPYC).", "Together these used 9.4 vCPU-minutes."]}}